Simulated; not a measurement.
{"formula": "Cs2LiCuF6", "space_group": "P-3m1", "property": "magnetic ordering temperature, exchange couplings and magnons", "method": {"name": "r²SCAN fit to collinear orders' energies, with a classical Monte Carlo", "program": "The DFT code and UppASD 6.0.2", "known_error": "Our tests had too few crystals with such spins to give its error."}, "notes": ["These values belong to the calculated collinear order, which may well not be the real one, and another order would have others.", "The couplings are from the energies of collinear orders, with the relaxed crystal held. 12 runs were made, in cells of up to 40 atoms. The k-meshes have 18 to 36 points.", "The Curie–Weiss temperature is much rougher than an ordering temperature, and can have the wrong sign where couplings compete.", "With the same couplings, quantum spins S would have mean-field and Curie–Weiss temperatures (S + 1)/S times as large as these classical ones.", "The remaining notes are on the crystal's structure and ground state.", "r²SCAN can choose the wrong magnetic order, or give one to a crystal that really has none."], "caution": "Some of these results are doubtful; see the notes after them.", "values": {"curie_temperature_K": null}, "structure": {"cell": {"a": 6.209, "c": 5.007}, "sites": [["Cs", "2d", "1/3", "2/3", 0.2352], ["Li", "1a", 0, 0, 0], ["Cu", "1b", 0, 0, 0.5], ["F", "6i", 0.1393, 0.8607, 0.7321]], "relaxed_in": "r²SCAN", "starting_structure": "a calculated one, made by putting other elements into a structure from the Materials Project or the Crystallography Open Database and relaxing it with the learned potential PET-OMat"}, "ground_state": {"method": "r²SCAN", "program": "dft", "energy_above_hull_meV_per_atom": 0, "magnetic_order": "ferromagnetic", "kind_of_order_is_decided_in_this_method": false}, "notes_on_the_results": {"notes": ["This fit gave KCuF₃ five times its measured temperature, so with spins on Cu none of the figures below is given as a value.", "They are fitted to E = −Σ J e·e over pairs of unit vectors, so a positive J favours parallel spins. There are 3 couplings, out to 8.0 Å, which take in those of longer bonds. The fit misses the energies by 0.00 meV per spin, where those energies span 0.35 meV per spin. The spins are Cu 2.0 μB, by the orders' net moments. One of the orders lies 0.10 meV per spin below the calculated order.", "The chief couplings in meV, each with the first atom's number of such neighbours: Cu–Cu +0.11 (2 at 5.01 Å), −0.03 (6 at 6.21 Å), 0.00 (12 at 7.98 Å).", "All of one atom's couplings add up to: Cu +0.08 meV.", "Cooled in UppASD, the model ends in a spiral with a period of about 9.3 Å, 0.11 meV per spin below this order. That gain is 73.0% of the cooled state's energy. In that state the Cu–Cu pairs at 6.21 Å that are parallel in this order have a mean cosine of −0.50, and the Cu–Cu pairs at 7.98 Å that are parallel in this order have a mean cosine of −0.50.", "In a classical Monte Carlo (UppASD) the cooled state orders at 0.55 K, against 1.1 K in mean field. That state isn't the collinear order that was calculated. The Curie–Weiss temperature is +0.31 K for these classical spins.", "The remaining notes are on the crystal's structure and ground state.", "The magnetic order is undecided, since the lowest states are too close to rank with confidence.", "Without a U, the gap in r²SCAN of a compound with moments on an open d shell can be several times too narrow."]}, "run_times": {"this_property": ["r²SCAN single point, 6 runs (20 atoms, spin-polarised): from 13 s (36 k-points) to 25 s (30 k-points) on 4 vCPUs (Intel Xeon), summing to 2.0 min.", "r²SCAN single point, 6 runs (40 atoms, spin-polarised): from 13 s (18 k-points) to 48 s (20 k-points) on 16 vCPUs (Intel Xeon), summing to 2.7 min.", "UppASD, classical Heisenberg Monte Carlo temperature scan with the model's ground state (1 spin and 10 couplings per cell, supercells of some thousands of spins): 40 s on 16 vCPUs (AMD EPYC).", "Together these used 62 vCPU-minutes."]}}